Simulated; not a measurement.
{"formula": "W3Si", "space_group": "Pm-3n", "property": "phonon-limited electrical resistivity", "method": {"name": "Harmonic phonons and their coupling to the electrons by linear response in PBEsol, with spin–orbit coupling, and then the Boltzmann equation, whose result our own script scales to the converged plasma energy", "program": "dft", "known_error": "In our tests on 16 heavy metals it gave 0.6 to 1.3 times the measured resistivities, and typically 0.85 times."}, "notes": ["The mesh of phonons stands for a supercell 15 Å wide. The electrons' smearing of 0.4 eV, with which the phonons were calculated, can hide a weak charge-density wave. For the sums over the Fermi surface, the phonons and their coupling were interpolated onto a much denser mesh.", "The wire is a square one along an edge of the cubic cell, whose walls scatter every electron diffusely. Wires in other directions may differ: in our two tests on cubic metals, they gave up to 7% more in NiAl, and about twice as much in ReO₃.", "In our tests on 19 superconductors, which were without spin–orbit coupling, λ in PBEsol missed the value inferred from experiment by a factor of 1.4 on average.", "It's in PBEsol since we don't run r²SCAN's linear response with spin–orbit coupling."], "caution": "Some of these results are doubtful; see the notes after them.", "values": {"resistivity_300K_microohm_cm": 16, "resistivity_rise_300K_percent_per_K": 0.36, "resistivity_77K_microohm_cm": 2.4, "resistivity_of_8nm_wire_along_best_of_three_axes_300K_microohm_cm": 30, "current_weighted_mean_free_path_300K_nm": 6.6, "drude_lifetime_300K_fs": 9.4, "electronic_thermal_conductivity_by_wiedemann_franz_300K_W_per_m_K": 46, "plasma_energy_eV": 5.7, "root_mean_square_fermi_speed_1e6_m_per_s": 0.67, "states_of_both_spins_at_fermi_level_per_eV_per_atom": 0.4, "electron_phonon_coupling_lambda": 0.46, "transport_electron_phonon_coupling": 0.46, "phonon_energy_below_which_half_of_the_transport_coupling_lies_meV": 16, "phonon_energy_below_which_half_of_the_resistivity_at_77K_lies_meV": 16}, "measured": ["Measured: resistivity 93 μΩ cm (cubic)."], "structure": {"cell": {"a": 4.914}, "sites": [["W", "6c", 0.25, 0, 0.5], ["Si", "2a", 0, 0, 0]], "relaxed_in": "r²SCAN", "starting_structure": "a calculated one from the Alexandria database"}, "ground_state": {"method": "r²SCAN", "program": "dft", "energy_above_hull_meV_per_atom": 64, "magnetic_order": "none"}, "notes_on_the_results": {"notes": ["The values aren't for the structure given, but for the one to which it relaxes again in PBEsol without spin–orbit coupling, where its volume is 0.9% smaller.", "In μΩ cm, the resistivity is 1207 times the transport coupling, λ_tr, over the square of the plasma energy in eV, times 0.95 for how fully 300 K excites the phonons, and times 0.99 for the rest: the current favours the states that scatter least, and the bands change within kT of the Fermi level. The rise with temperature and the value at 77 K are by Ziman's formula, which at 77 K lay 10 to 80% above the full Boltzmann equation in our tests.", "The mean free path isn't scaled to the converged plasma energy, and its convergence with the mesh for the Fermi surface wasn't checked. With an eighth of the points on the mesh for the Fermi surface, the resistivity comes out within 1%, and the wire's differs by under 1%. The full mesh's density of states is within 3% of the converged one. The phonons' own mesh wasn't refined. The phonons were calculated directly at none of the wavevectors that would double the primitive cell, so an instability there could be missed.", "The remaining notes are on the crystal's structure and ground state.", "Learned potentials relaxed some other structures of this formula and put them higher, and DFT didn't calculate them, so one may still be lower."]}, "run_times": {"this_property": ["PBEsol single point, 2 runs (8 atoms): 4 s (5×5×5 k-mesh) and 4 s (686 k-points) on 4 vCPUs.", "PBEsol relaxation (8 atoms, 500 k-points, 5 steps): 18 s on 4 vCPUs (Intel Xeon Platinum 8124M).", "PBEsol+SOC DFPT electron–phonon coupling with its ground state, Boltzmann resistivity and Eliashberg equations (8 atoms, 6×6×6 k-mesh, 3×3×3 q-mesh, 18×18×18 fine k- and q-mesh): 12 min on 60 vCPUs (Intel Xeon).", "Together these used 12 vCPU-hours."]}}